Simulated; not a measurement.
{"formula": "AlN", "space_group": "F-43m", "property": "piezoelectric response", "method": {"name": "r²SCAN, from the Berry phases and stresses of strained cells, the Born charges and the vibrations at Γ, at 0 K", "program": "dft", "known_error": "In our tests of r²SCAN on three crystals like wurtzite, d₃₃ was 2 to 20% from the measured one, and a soft crystal's coefficients, or those whose electrons' and atoms' parts largely cancel, can be much further off."}, "notes": ["The coefficients are the independent ones of one domain, in Voigt's notation, with x along a and y in the plane of a and b. e is for a held strain, and d for a free crystal.", "The remaining notes are on the crystal's structure and ground state.", "The gap in r²SCAN is typically 20 to 30% too narrow, by our tests."], "caution": "The crystal's structure or ground state is in some doubt; see the notes after the results.", "structure": {"cell": {"a": 4.37}, "sites": [["Al", "4a", 0, 0, 0], ["N", "4c", 0.25, 0.25, 0.25]], "relaxed_in": "r²SCAN", "starting_structure": "a calculated one from the Materials Cloud three-dimensional crystals database, as copied in the data set Massive Atomic Diversity"}, "values": {"largest_longitudinal_e_C_per_m2": 0.59, "largest_longitudinal_d_pC_per_N": 1.5, "largest_shear_d_pC_per_N": 2.6, "size_of_hydrostatic_d_pC_per_N": 0.0, "largest_longitudinal_g_mV_m_per_N": 20.7, "largest_thickness_coupling_k2_percent": 1.0, "largest_shear_thickness_coupling_k2_percent": 1.8, "largest_clamped_film_e31f_C_per_m2": 0.51, "largest_harvesting_figure_GPa": 3.6, "e_C_per_m2": {"e14": 0.51}, "d_pC_per_N": {"d14": 2.6}, "elastic_constants_GPa": {"C11": 308, "C12": 162, "C44": 197}}, "ground_state": {"method": "r²SCAN", "program": "dft", "energy_above_hull_meV_per_atom": 24, "magnetic_order": "none"}, "notes_on_the_results": {"notes": ["The longitudinal e is largest in size along [111], at +0.59 C/m². Of that, −0.72 comes from the electrons with the atoms held, and +1.31 from the atoms' shifts, which follow the vibration at 664 cm⁻¹ (66% N and 34% Al, by kinetic energy).", "A plate's most nearly longitudinal thickness vibration has a coupling k² of up to 1.0%, with the plate's normal along [111]. Along it, the static permittivity with the cell held is 8.0, and the stiffness against stretching is 473 GPa. A shear thickness vibration's k² is up to 1.8%, with the normal along [110].", "In a film that its substrate holds in the plane, the transverse coefficient e₃₁,f, which is the charge on its faces for a stretch in the plane, is up to 0.51 C/m² in size, with the film's normal along [001]. The harvesting figure e₃₁,f²/ε is up to 3.6 GPa, with the normal along [001], where the film's relative permittivity is 8.0.", "In size, the largest longitudinal d is 1.5 pC/N, along [111]. The largest voltage coefficient g of a plate with electrodes on its faces, which is d over the free crystal's permittivity, both along its normal, is 20.7 mV m/N, along [111]. The largest shear coefficient of any cut is 2.6 pC/N in size, with the field along [001], and the shear in the plane normal to the field. The crystal isn't polar, so an equal pressure on all sides gives no polarisation.", "The remaining notes are on the crystal's structure and ground state.", "The crystal lies 24 meV per atom above another structure of this formula, a measured one (COD 9008860) in space group P6_3mc."]}, "run_times": {"this_property": ["r²SCAN DFPT Γ-point phonons, permittivity and Born charges with their ground state (2 atoms, 432 k-points, 576-point k-mesh for the field's response in a reduced basis): 17 s on 4 vCPUs (Intel Xeon).", "r²SCAN single point with Berry-phase polarisation, 3 runs (2 atoms, 8×8×8 k-mesh): 2 to 3 s each on 4 vCPUs (Intel Xeon), summing to 8 s.", "Together these used 1.7 vCPU-minutes."]}}